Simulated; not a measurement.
{"formula": "Li2GeF6", "space_group": "P4_2/mnm", "property": "point defect", "of": {"defect": "interstitial Ge"}, "method": {"name": "HSE06 supercell at one k-point, with the atoms held where r²SCAN left them after a search in PBEsol, and corrected for its size", "program": "VASP 6.6.1, with our DFT code for the band gap and the permittivities, and pydefect 0.10.1 for the correction"}, "notes": ["Charges from +4 to 0 were calculated, in a supercell of 90 atoms whose images lie 9.9 Å apart. There, at one mean-value k-point, away from Γ, VASP relaxed 19 defect structures with PBEsol, and then, with r²SCAN, the best at each charge that the defect held. A relaxation stops, often at its first step in the second functional, once it is predicted to gain under 4 meV more in the first or 8 meV in the second, and that gain is counted. One that runs out of steps may have up to 50 meV left. The size correction (after Kumagai and Oba) uses a static permittivity of 5.6 to 6.3 by axis.", "The remaining notes are on the crystal's structure and ground state.", "The gap of a halide in r²SCAN is typically 25 to 35% too narrow, by our tests."], "caution": "Some of these results are doubtful; see the notes after them.", "values": {"host_band_gap_eV": 8.81, "stable_charges": [4, 2, 0], "further_charges_may_be_stable": true, "transition_levels": [{"charges": "+4/+2", "above_valence_band_eV": 2.67, "below_conduction_band_eV": 6.14}, {"charges": "+2/0", "above_valence_band_eV": 5.76, "below_conduction_band_eV": 3.05}]}, "structure": {"cell": {"a": 4.558, "c": 8.756}, "sites": [["Li", "4e", 0, 0, 0.3384], ["Ge", "2a", 0, 0, 0], ["F", "4f", 0.2805, 0.2805, 0], ["F", "8j", 0.3096, 0.3096, 0.3493]], "relaxed_in": "r²SCAN", "starting_structure": "a calculated one from the Materials Project"}, "ground_state": {"method": "r²SCAN", "program": "our DFT code", "energy_above_hull_meV_per_atom": 0, "magnetic_order": "none"}, "notes_on_the_results": {"notes": ["VASP then ran HSE06 on five of the defect's structures and on the perfect cell, with the atoms held. Those are the states that were stable in r²SCAN or might become so, and the hybrid hasn't tested any other charge. The valence-band top is the perfect cell's highest level, moved by r²SCAN's step from its k-point to the true top, and the gap of 8.8 eV is HSE06's by our DFT code.", "As the Fermi level rises through the gap, the defect's charge goes from +4 to +2, then 0. (+4/+2) lies 2.67 eV above the valence-band top and 6.14 eV below the conduction-band bottom. It takes more than one electron at once (negative U), and there the charge +3 lies 0.50 eV higher. (+2/0) lies 5.76 eV above the valence-band top and 3.05 eV below the conduction-band bottom. It takes more than one electron at once (negative U), and there the charge +1 lies 0.50 eV higher. No negative state was found to be stable in the gap.", "Counting from the valence-band top, the study from r²SCAN's energies, in the same gap, has (+4/+2) at 2.67 eV; (+2/0) at 5.72 eV.", "At a charge of +2, it has 6 F at 2.05 to 2.33 Å, and one Li atom has moved 2.6 Å away from it. At a charge of 0, it has 4 F at 2.02 to 2.37 Å and 1 Ge at 2.46 Å, and one F atom has moved 0.9 Å away from it. At a charge of +4, it has 6 F at 1.78 to 1.87 Å, and 2 Li atoms have moved 1.8 to 1.9 Å away from it.", "No run was made at a negative charge, since the search stops where PBEsol shows no level of the defect's own for more electrons, so such a state isn't ruled out.", "Only its likeliest places were calculated, so a lower one may have been missed. At a charge of +2 it has pushed one Li so far that it may have taken that atom's site, and left that atom as the interstitial. The two may then cost less apart. Only the nearest neighbours are listed, so longer bonds may be left out.", "HSE06 often makes so wide a gap too narrow, by a few tenths of an eV or, in the widest, by over 2 eV, so levels may lie further from one edge or both than is given, and one just inside the true gap may be missed."], "on_the_method": {"known_error": "This sort of defect wasn't checked systematically, but donors' levels deeper than 0.1 eV were 0.3 eV from measured ones on average, and anion vacancies' 0.5 eV."}}, "run_times": {"this_property": ["Our DFT code, r²SCAN single point (18 atoms, 75 k-points): 6 s on 4 vCPUs (AMD EPYC).", "Our DFT code, HSE06 single point with band energies (18 atoms, 32 k-points, bands at 1 k-point): 19 s on 16 vCPUs (Intel Xeon).", "Our DFT code, r²SCAN single point with band energies (18 atoms, 128 k-points, bands at 4 k-points): 16 s on 4 vCPUs (Intel Xeon).", "Our DFT code, r²SCAN DFPT Γ-point phonons, permittivity and Born charges with their ground state (18 atoms, 75 k-points, further k-points of its own for the field's response): 36 s on 16 vCPUs (AMD EPYC).", "pydefect, finite-size charge corrections, 23 runs: 2 to 3 s each on 4 vCPUs, summing to 48 s.", "Its runs, timed or not, include those on the perfect crystal, and the semilocal search for the defect's structures."]}}